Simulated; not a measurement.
{"formula": "Cd2ZnO3", "space_group": "Imm2", "property": "point defect", "of": {"defect": "Zn vacancy"}, "method": {"name": "r²SCAN supercell at one k-point, searched from several starting structures in PBEsol, corrected for its size, and set against HSE06's band edges", "program": "VASP 6.6.1, with our DFT code for the band edges and the permittivity, and pydefect 0.10.1 for the correction"}, "notes": ["Charges from +4 to −2 were calculated, in a supercell of 54 atoms whose images lie 10.3 Å apart. There, at one mean-value k-point, away from Γ, VASP relaxed 51 defect structures with PBEsol, and then, with r²SCAN, the best at each charge that the defect held. A relaxation stops, often at its first step in the second functional, once it is predicted to gain under 4 meV more in the first or 8 meV in the second, and that gain is counted. One that runs out of steps may have up to 50 meV left. The size correction (after Kumagai and Oba) uses a static permittivity of 11.1 to 11.8 by axis, from our DFT code's perturbation theory with r²SCAN. That functional gives this crystal a direct gap of only 0.23 eV, so the permittivity is a rough one, from a coarse k-mesh that avoids the points of high symmetry.", "The remaining notes are on the crystal's structure and ground state.", "The gap of an oxide of Zn, Cd, In or tetravalent Sn in r²SCAN is often half the real one."], "caution": "Some of these results are doubtful; see the notes after them.", "values": {"host_band_gap_eV": 1.26, "stable_charges": [2, 0, -2], "further_charges_may_be_stable": true, "transition_levels": [{"charges": "+2/0", "above_valence_band_eV": 0.44, "below_conduction_band_eV": 0.82}, {"charges": "0/-2", "above_valence_band_eV": 1.2, "below_conduction_band_eV": 0.06}], "formation_energy_with_fermi_level_at_valence_band_top_eV": {"+4": 3.91, "+2": 3.39, "+1": 4.02, "0": 4.27, "-2": 6.67}, "formation_energy_with_fermi_level_in_mid_gap_eV": 4.27, "growth_for_these_energies": {"favours_the_defect": "most", "chemical_potentials_from_elements_at_0_K_eV": {"Zn": -2.17}, "in_equilibrium_with": ["the phases into which the crystal would decompose, in its place", "O₂ gas at 1000 K and 1 bar", "solid ZnO from the Materials Project"]}, "opposite_growth": {"chemical_potentials_from_elements_at_0_K_eV": {"Zn": -0.76}, "in_equilibrium_with": ["the phases into which the crystal would decompose, in its place", "elemental Cd", "solid CdO from the Materials Project", "solid ZnO from the Materials Project"], "adds_to_formation_energy_eV": 1.41}, "capture_of_a_carrier": {"charge_before": 1, "captures": "hole", "zero_phonon_line_eV": 0.63, "relaxation_energy_eV": 0.73, "mean_phonon_energy_meV": null, "huang_rhys_factor": null, "classical_barrier_to_nonradiative_capture_eV": null, "emission_peak_if_radiative_eV": null, "emission_width_at_300_K_eV": null}}, "structure": {"cell": {"a": 3.42, "b": 10.414, "c": 4.924}, "sites": [["Cd", "4d", 0, 0.3369, 0], ["Zn", "2a", 0, 0, 0.0044], ["O", "2b", 0, 0.5, 0.7157], ["O", "4d", 0, 0.1548, 0.7773]], "relaxed_in": "r²SCAN", "starting_structure": "a calculated one from the Alexandria database"}, "ground_state": {"method": "r²SCAN", "program": "our DFT code", "energy_above_hull_meV_per_atom": 77, "magnetic_order": "none"}, "notes_on_the_results": {"notes": ["Aligned by the mean electrostatic potential, HSE06's valence-band top lies 0.74 eV below r²SCAN's, and its conduction-band bottom 0.31 eV above r²SCAN's, whose gap is 0.22 eV with the supercell's settings. Unless it is said below, a deep level stays put while those edges move, so its depth changes by that edge's shift.", "The level (+2/0) takes more than one electron at once (negative U), and there the charge +1 lies 0.19 eV higher. The level (0/−2) takes more than one electron at once, but there the charge −1 lies 0.03 eV higher with its hole self-trapped (and its self-interaction taken out), so near that a negative U isn't shown.", "At a charge of −2, its 4 nearest O (at first 1.96 to 2.00 Å away) move by 0.1 to 0.3 Å outwards. At a charge of 0, one O atom nearby moves 1.2 Å, and then has 1 O at 1.50 Å, while one other O atom moves 0.7 Å. At a charge of +2, one O atom nearby moves 2.3 Å, into the empty site, and then has 2 O at 1.48 Å.", "At a charge of +4 it or the atoms near it can rearrange, but the best such structure that was found misses being stable by 0.52 eV where it comes nearest: one O atom nearby moves 1.8 Å, into the empty site, and then has 2 O at 1.41 to 1.49 Å, while one other O atom moves 1.7 Å towards the site, and 4 atoms have between them formed 3 O–O bonds of 1.41 to 1.51 Å.", "These energies put the crystal 77 meV per atom above its competing phases of other formulas, so it is taken as level with them, which narrows the chemical potentials' range or fixes them.", "At a charge of +1 the defect can capture a hole from the valence-band top, which frees 0.63 eV. The atoms then rearrange, by 13.6 amu^½ Å in mass-weighted distance, and give 0.73 eV to phonons, which is more than that, so it gives off no light. An atom moves by 1.5 Å or more, so that distance is too long if a like site lies nearer. By the forces that set off that motion, the phonons' mean energy is 24 meV, and so the Huang–Rhys factor is 31. The two states' parabolas cross 0.00 eV up, which is the classical barrier to capture without light. Any error in HSE06's gap passes into these energies. This capture is at the level (+2/+1), 0.63 eV above the valence-band top and 0.63 eV below the conduction-band bottom. That isn't among the levels above, since the state at a charge of +1 misses being stable by 0.19 eV where it comes nearest. In that state, with one unpaired electron and 91% of the atoms' spin on two O, one O atom nearby moves 1.3 Å, and then has 1 O at 1.33 Å, while one other O atom moves 0.7 Å. One pair of parabolas doesn't describe so long a move, so the phonons' energy, the Huang–Rhys factor and the barrier can't be trusted. In our tests in GaN, this method's emission peaks were 0.15 to 0.9 eV too low.", "At a charge of 0 at least one starting structure didn't settle, or rearranged the whole cell, and is left out. At a charge of 0 or above, the vacancy's holes can bond the anions around it in many ways. So further starting structures brought those anions together, or moved one towards the empty site. The most promising new structures, if any, were also relaxed in r²SCAN, and count where it finds them clearly lower. A still lower one isn't ruled out. That near the conduction-band bottom, and at so high a charge, (0/−2) may not lie in the gap at all, given the error of the correction for the cell's size.", "These further numbers aren't settled. A state at a charge of +3 isn't counted, since this method can't put a further, loosely held hole on the same footing as the trapped first one. If it is counted, then by r²SCAN's own states, at +4, +3, +2, +1, 0, −1 and −2, without the trapped one, (+3/+2) lies 0.05 eV above the valence-band top.", "With the Fermi level at the valence-band top, the formation energy is 5.50 eV at a charge of −1. By these runs that charge is never stable.", "O₂ is taken as no richer than at 1000 K and 1 bar, and all else is at 0 K. No growth is in equilibrium with so unstable a crystal. Its own atoms' chemical potentials are on average 0.08 eV higher than those that are used, and one element's may be many times that, which would shift the formation energies, but not the levels.", "The size correction reaches 2.2 eV, so the energy at a charge of +4 is less sure. The level (+2/0) lies inside r²SCAN's own valence band, and would leave the gap if it moved with that edge to HSE06's. The level (0/−2) lies inside r²SCAN's own conduction band, and would leave the gap if it moved with that edge to HSE06's. Only the nearest neighbours are listed, so longer bonds may be left out."], "on_the_method": {"known_error": "This sort of defect wasn't checked systematically, but donors' levels deeper than 0.1 eV were 0.4 eV from measured ones on average, and anion vacancies' 0.6 eV; formation energies were 0.5 eV off for Schottky and Frenkel pairs, nearly all in halides, and a like calculation of neutral oxygen vacancies was 0.8 eV off."}}, "run_times": {"this_property": ["Our DFT code, r²SCAN single point (6 atoms, 120 k-points): 5 s on 4 vCPUs (Intel Xeon 6975P-C).", "Our DFT code, HSE06 single point (6 atoms, 243 k-points): 35 s on 16 vCPUs (AMD EPYC).", "Our DFT code, r²SCAN single point with band energies (6 atoms, 243 k-points, bands at 4 k-points): 11 s on 4 vCPUs (Intel Xeon 6975P-C).", "Our DFT code, r²SCAN DFPT permittivity and Born charges with their ground state (6 atoms, 135 k-points): 6.2 min on 4 vCPUs (AMD EPYC 7R32).", "Our DFT code, r²SCAN DFPT Γ-point phonons with their ground state (6 atoms, 135 k-points): 12 min on 4 vCPUs (Intel Xeon 6975P-C).", "pydefect, finite-size charge corrections, 57 runs: 2 to 3 s each on 4 vCPUs, summing to 2.3 min.", "Its runs, timed or not, include those on the perfect crystal, and any on an element, but not those behind its hull of competing phases."]}}